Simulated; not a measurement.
{"molecule": "TaClBr3", "what": "How tribromochlorotantalum ionises, takes up an electron and breaks into ions, in the gas", "formula": "Br3ClTa", "about": "Each species is calculated as one molecule in vacuum, in its lowest form found. Molecules are chosen to fill series, and some have never been made.", "series": ["The ions of MClBr3, in the gas", "The ions of TaClₙBr3, in the gas", "The ions of TaCl₄₋ₙBrₙ, in the gas", "The ions of TaClBrₙ, in the gas", "Ions by the loss of Cl from MClBr3, in the gas", "Ions by the loss of Cl from TaCl₄₋ₙBrₙ, in the gas", "Ions by the loss of Cl from TaClBrₙ, in the gas", "Ions by the loss of Br from MClBr3, in the gas", "Ions by the loss of Br from TaClₙBr3, in the gas", "Ions by the loss of Br from TaCl₄₋ₙBrₙ, in the gas", "Ions by the loss of Br from TaClBrₙ, in the gas"], "method": {"program": "PySCF 2.15.1, with density fitting. Our own code converges most of its orbitals, by direct minimisation, moves the atoms, and does some of its sums in a faster order.", "structures": "Relaxed in ωB97X-D3(BJ) and def2-TZVP (def2-SVP on C and H past 12 atoms), with core potentials beyond Kr, and with diffuse s and p functions for an anion. Differences of its forces gave the harmonic vibrations. Hirshfeld's charges and spins rest on spherical, spin-restricted Hartree–Fock atoms in their ground configurations, with fractional fillings.", "search": "A neutral's shapes, conformers and spins were searched with the learned potential OrbMol-v2, and then with DFT. Each ion was relaxed in its likely spins, first in def2-SVP, from the neutral's structure, from forms that the potential proposed and, with up to 8 atoms, from stretched and bent ones. It's the lowest form that any start reached, even if its bonds changed. Other isomers weren't searched for, and may lie lower.", "energies": "Differences of single points on those structures, with all electrons and scalar relativity (X2C), in x2c-TZVPPall with diffuse s, p and d functions (on H, x2c-TZVPall with a diffuse s). Each electronic state is the lowest found in ωB97X-D3(BJ), and the other methods start from it. Open shells are unrestricted, and so is a singlet where that was found to lower it. The main method is ωB97M-V, whose VV10 term is added after convergence, and B2GP-PLYP is a double hybrid. Each species has the spin that is lowest in ωB97M-V, unless all three other functionals put another lower. PBE0, and r²SCAN more so, tend to spread a hole or an extra electron too widely, which makes such ions too stable. An anion counts only if it holds its electron, in ωB97M-V and at its own structure, since the energy of one that doesn't depends on the basis.", "CCSD(T)": "On BHandHLYP's determinant of the same state, in x2c-QZVPPall with diffuse s to f functions (on H, x2c-TZVPPall with diffuse s and p). The empty orbitals are cut to the natural ones with fillings over about 10⁻⁴, and MP2 adds the rest. The valence is correlated, with the outer core of groups 1 to 12 and the filled d shell of groups 13 and 14. It isn't extrapolated to a complete basis.", "shared_terms": "Every method's value includes the same spin–orbit shift, from two-component X2C with Boettger's screening, in a split-valence basis, with 30% exact and 70% non-collinear Slater exchange, whose spin part is scaled where a transition metal's spin would otherwise change. In tests that scaling itself lowered a state by up to 0.14 eV (2% of an ionisation energy), and which states had it isn't recorded. The shift can also miss much of a degenerate level's lowering, which matters most in small radicals of heavy metals. Adiabatic values and thresholds are for 0 K, with the same unscaled zero-point energies. Vertical ones have none. An affinity is positive where the anion lies below the neutral.", "neutrals_whose_search_was_refined_in_PBE0-D3(BJ)_in_dft": ["TaBr3"]}, "checks_against_measurements": ["On 24 measured vertical ionisation energies of transition metals' compounds (d⁰ and d¹⁰ halides and oxides, metallocenes and two carbonyls), ωB97M-V is off by a mean of 0.22 eV (2.3%), which passes the limit of 5% that was set beforehand, as do its trends. It had no case like this one, so this counts as unchecked.", "On 23 measured adiabatic ionisation energies of transition metals' compounds (small oxides, carbonyls, Cp compounds and three monofluorides), ωB97M-V is off by a mean of 0.22 eV (2.9%), which passes the limit of 5% that was set beforehand, as do its trends. It had no case like this one, so this counts as unchecked.", "On 36 measured adiabatic electron affinities of transition metals' compounds (mostly oxides and carbonyls, with only two halides), ωB97M-V is off by a mean of 0.20 eV (9.8%), which passes the limit of 12% that was set beforehand, as do its trends. It had no case like this one, so this counts as unchecked.", "On 14 measured vertical detachment energies (two thirds of them of metal halides' closed-shell anions), ωB97M-V is off by a mean of 0.13 eV (2.7%), but that is too few to judge. It gave no value for 1 more. Its mean signed error is -2.0%, and its largest is 0.22 eV. Its differences between related molecules are 17% off, and 5 of the 5 that are clearly not zero have the right sign. The other methods' mean errors are PBE0-D3(BJ) 11.1% on 14, r²SCAN-D4 15.0% on 14, B2GP-PLYP-D3(BJ) 5.4% on 14, CCSD(T) 1.2% on 14.", "On 16 measured thresholds of dissociative ionisation (of halomethanes, three hydrides and three carbonyls), ωB97M-V is off by a mean of 0.25 eV (2.1%), which passes the limit of 3% that was set beforehand, as do its trends. It had no case like this one, so this counts as unchecked.", "Vertical affinities and the other thresholds have no check of their own."], "check_of_the_search": "120 of these molecules, of up to 25 atoms, were drawn at random and calculated again from other starts, with twice the search. Of 63 main-group ones, 59 kept their ionisation energies and adiabatic affinity within 0.05 eV (about 0.5% of an ionisation energy), and in 1 a value changed by over 0.2 eV or only one search found the ion. Of 57 with a transition metal, 54 kept their ionisation energies and adiabatic affinity within 0.05 eV (about 0.5% of an ionisation energy), and in none a value changed by over 0.2 eV or only one search found the ion.", "check_in_a_second_code": "Psi4 1.11 repeated ωB97M-V's single points for 56 small molecules drawn at random, from its own first guess and with no search for the electronic state. Of 99 adiabatic ionisation energies and affinities, 88 agree within 0.02 eV (about 0.2% of an ionisation energy, or 1% of an affinity), and 9 differ by over 0.1 eV. In 8 of those Psi4's total energies are the higher, as they would be if it stopped in a higher state. The median difference is 0.3 meV. ", "doubts": ["Some of these results are doubtful; see the notes after them."], "ionisation": {"vertical_ionisation_energy": {"eV": {"ωB97M-V": 7.46, "PBE0-D3(BJ)": 7.27, "r²SCAN-D4": 7.12, "B2GP-PLYP-D3(BJ)": 7.06, "CCSD(T)": 7.18}, "agreement": "They agree on its sign, and span 0.40 eV (5% of ωB97M-V's).", "of_which_eV": {"spin–orbit": 0.03}}, "adiabatic_ionisation_energy": {"eV": {"ωB97M-V": 7.11, "PBE0-D3(BJ)": 6.94, "r²SCAN-D4": 6.82, "B2GP-PLYP-D3(BJ)": 6.78, "CCSD(T)": 6.94}, "agreement": "They agree on its sign, and span 0.33 eV (5% of ωB97M-V's).", "of_which_eV": {"zero-point": 0.02, "spin–orbit": 0.01}}, "the_ion's_relaxation_from_the_neutral's_structure_in_ωB97M-V_eV": -0.35, "the_orbital_that_is_emptied_in_ωB97M-V": {"percent_on": {"Ta 5d": 65, "Br 4p": 22, "Cl 3p": 6, "beyond the free atoms' filled and partly filled shells": 5}, "rms_radius_Å": 1.8, "without_that_electron_it_is_a": "singlet"}}, "attachment": {"vertical_electron_affinity": {"eV": {"ωB97M-V": 1.86, "PBE0-D3(BJ)": 1.77, "r²SCAN-D4": 1.69, "B2GP-PLYP-D3(BJ)": 1.65, "CCSD(T)": 1.73}, "agreement": "They agree on its sign, and span 0.21 eV (11% of ωB97M-V's).", "of_which_eV": {"spin–orbit": 0.02}}, "adiabatic_electron_affinity": {"eV": {"ωB97M-V": 2.15, "PBE0-D3(BJ)": 2.0, "r²SCAN-D4": 1.92, "B2GP-PLYP-D3(BJ)": 1.92, "CCSD(T)": 2.05}, "agreement": "They agree on its sign, and span 0.23 eV (11% of ωB97M-V's).", "of_which_eV": {"zero-point": 0.02, "spin–orbit": 0.0}}, "anion's_vertical_detachment_energy": {"eV": {"ωB97M-V": 2.48, "PBE0-D3(BJ)": 2.35, "r²SCAN-D4": 2.27, "B2GP-PLYP-D3(BJ)": 2.24, "CCSD(T)": 2.32}, "agreement": "They agree on its sign, and span 0.24 eV (10% of ωB97M-V's).", "of_which_eV": {"spin–orbit": 0.0}}, "the_ion's_relaxation_from_the_neutral's_structure_in_ωB97M-V_eV": -0.28, "the_extra_electron's_orbital_in_the_relaxed_anion_in_ωB97M-V": {"percent_on": {"Ta 5d": 70, "Br 4p": 18, "Cl 3p": 5, "beyond the free atoms' filled and partly filled shells": 6}, "rms_radius_Å": 1.8, "without_that_electron_it_is_a": "doublet"}}, "breaking": {"a_threshold_is": "The least energy that an electron has to bring, for two parts at rest in their lowest forms. An ion can appear later than that, since no barrier or rate of breaking is calculated, and attachment happens only at the molecule's resonances, which aren't calculated either. A negative threshold means that the step gives out energy. To break a bond into neutrals or an ion pair, an electron usually has to excite the molecule first, which can take several eV more than the energy given. Only the breaks that are listed were calculated, and another, such as one within a ligand or the loss of H2 or HX, may need less.", "breaks": [{"parts": [{"species": "TaBr3", "name": "tantalum tribromide", "spins": {"TaBr3": "triplet"}, "notes": ["Its ions weren't calculated here."]}, {"species": "Cl", "name": "chlorine atom", "spins": {"Cl": "doublet", "Cl⁺": "triplet", "Cl⁻": "singlet"}, "in_ωB97M-V_eV": {"adiabatic ionisation energy": 12.99, "adiabatic electron affinity": 3.59}}], "thresholds": [{"bond dissociation energy at 0 K": "TaClBr3 → TaBr3 + Cl", "eV": {"ωB97M-V": 4.46, "PBE0-D3(BJ)": 4.48, "r²SCAN-D4": 4.56, "B2GP-PLYP-D3(BJ)": 4.58, "CCSD(T)": 4.43}, "agreement": "They agree on its sign, and span 0.15 eV (3% of ωB97M-V's).", "of_which_eV": {"zero-point": -0.04, "spin–orbit": -0.08}}, {"dissociative ionisation": "e⁻ + TaClBr3 → TaBr3 + Cl⁺ + 2 e⁻", "eV": {"ωB97M-V": 17.45, "PBE0-D3(BJ)": 17.46, "r²SCAN-D4": 17.59, "B2GP-PLYP-D3(BJ)": 17.46, "CCSD(T)": 17.33}, "agreement": "They agree on its sign, and span 0.26 eV (1% of ωB97M-V's).", "of_which_eV": {"zero-point": -0.04, "spin–orbit": -0.06}, "dissociation_energy_of_TaClBr3⁺_into_these_in_ωB97M-V_eV": 10.34}, {"dissociative attachment": "e⁻ + TaClBr3 → TaBr3 + Cl⁻", "eV": {"ωB97M-V": 0.88, "PBE0-D3(BJ)": 0.96, "r²SCAN-D4": 0.99, "B2GP-PLYP-D3(BJ)": 1.07, "CCSD(T)": 0.91}, "agreement": "They agree on its sign, and span 0.19 eV (22% of ωB97M-V's).", "of_which_eV": {"zero-point": -0.04, "spin–orbit": -0.04}, "dissociation_energy_of_TaClBr3⁻_into_these_in_ωB97M-V_eV": 3.03}]}, {"parts": [{"species": "TaClBr2", "name": "dibromochlorotantalum", "spins": {"TaClBr2": "triplet", "TaClBr2⁺": "doublet", "TaClBr2⁻": "quartet"}, "in_ωB97M-V_eV": {"adiabatic ionisation energy": 7.4, "adiabatic electron affinity": 1.61}}, {"species": "Br", "name": "bromine atom", "spins": {"Br": "doublet", "Br⁺": "triplet", "Br⁻": "singlet"}, "in_ωB97M-V_eV": {"adiabatic ionisation energy": 11.71, "adiabatic electron affinity": 3.23}}], "thresholds": [{"bond dissociation energy at 0 K": "TaClBr3 → TaClBr2 + Br", "eV": {"ωB97M-V": 3.7, "PBE0-D3(BJ)": 3.83, "r²SCAN-D4": 3.91, "B2GP-PLYP-D3(BJ)": 3.95, "CCSD(T)": 3.75}, "agreement": "They agree on its sign, and span 0.25 eV (7% of ωB97M-V's).", "of_which_eV": {"zero-point": -0.03, "spin–orbit": -0.17}}, {"dissociative ionisation": "e⁻ + TaClBr3 → TaClBr2⁺ + Br + 2 e⁻", "eV": {"ωB97M-V": 11.1, "PBE0-D3(BJ)": 11.15, "r²SCAN-D4": 11.13, "B2GP-PLYP-D3(BJ)": 11.14, "CCSD(T)": 11.05}, "agreement": "They agree on its sign, and span 0.10 eV (1% of ωB97M-V's).", "of_which_eV": {"zero-point": -0.02, "spin–orbit": -0.13}, "dissociation_energy_of_TaClBr3⁺_into_these_in_ωB97M-V_eV": 3.99}, {"dissociative ionisation": "e⁻ + TaClBr3 → TaClBr2 + Br⁺ + 2 e⁻", "eV": {"ωB97M-V": 15.41, "PBE0-D3(BJ)": 15.58, "r²SCAN-D4": 15.72, "B2GP-PLYP-D3(BJ)": 15.62, "CCSD(T)": 15.43}, "agreement": "They agree on its sign, and span 0.31 eV (2% of ωB97M-V's).", "of_which_eV": {"zero-point": -0.03, "spin–orbit": -0.23}, "dissociation_energy_of_TaClBr3⁺_into_these_in_ωB97M-V_eV": 8.3}, {"dissociative attachment": "e⁻ + TaClBr3 → TaClBr2⁻ + Br", "eV": {"ωB97M-V": 2.09, "PBE0-D3(BJ)": 2.22, "r²SCAN-D4": 2.37, "B2GP-PLYP-D3(BJ)": 2.44, "CCSD(T)": 2.15}, "agreement": "They agree on its sign, and span 0.35 eV (17% of ωB97M-V's).", "of_which_eV": {"zero-point": -0.04, "spin–orbit": -0.11}, "dissociation_energy_of_TaClBr3⁻_into_these_in_ωB97M-V_eV": 4.24}, {"dissociative attachment": "e⁻ + TaClBr3 → TaClBr2 + Br⁻", "eV": {"ωB97M-V": 0.47, "PBE0-D3(BJ)": 0.57, "r²SCAN-D4": 0.58, "B2GP-PLYP-D3(BJ)": 0.72, "CCSD(T)": 0.49}, "agreement": "They agree on its sign, and span 0.25 eV (53% of ωB97M-V's).", "of_which_eV": {"zero-point": -0.03, "spin–orbit": -0.02}, "dissociation_energy_of_TaClBr3⁻_into_these_in_ωB97M-V_eV": 2.62}, {"ion pair": "e⁻ + TaClBr3 → TaClBr2⁺ + Br⁻ + e⁻", "eV": {"ωB97M-V": 7.87, "PBE0-D3(BJ)": 7.88, "r²SCAN-D4": 7.8, "B2GP-PLYP-D3(BJ)": 7.91, "CCSD(T)": 7.79}, "agreement": "They agree on its sign, and span 0.12 eV (2% of ωB97M-V's).", "of_which_eV": {"zero-point": -0.02, "spin–orbit": 0.02}}]}], "notes": ["Some or all of the channels that give an ion of TaBr3 are missing here, and they may need much less than those given."]}, "structures": [{"species": "TaClBr3", "spin": "doublet", "⟨S²⟩_in_ωB97M-V": 0.75, "starts_relaxed": {"by the learned potential": 16, "by DFT": 5}, "in_ωB97X-D3(BJ)": {"parts": [{"part": "Ta", "count": 1, "Hirshfeld_charge_e": 0.46, "Hirshfeld_spin": 0.77}, {"part": "Cl", "count": 1, "distances_Å": {"Ta–Cl": 2.271}, "Hirshfeld_charge_e": -0.13, "Hirshfeld_spin": 0.05}, {"part": "Br", "count": 3, "distances_Å": {"Ta–Br": 2.415}, "Hirshfeld_charge_e": -0.11, "Hirshfeld_spin": 0.06}], "angles_degrees": {"Br–Ta–Br": [105, 118], "Br–Ta–Cl": [105, 120]}, "zero_point_energy_eV": 0.101, "harmonic_wavenumbers_cm⁻¹": "46 69 72 82 92 264 288 299 412", "atoms_Å": "Ta 0.000 0.000 0.000; Cl 0.731 -2.150 0.037; Br -0.029 0.614 -2.335; Br 1.509 1.196 1.457; Br -2.208 0.542 0.811"}}, {"species": "TaClBr3⁺", "spin": "singlet", "spins_relaxed": ["singlet", "triplet"], "starts_relaxed": {"by the learned potential": 26, "by DFT": 10}, "in_ωB97X-D3(BJ)": {"parts": [{"part": "Ta", "count": 1, "Hirshfeld_charge_e": 0.63}, {"part": "Cl", "count": 1, "distances_Å": {"Ta–Cl": 2.205}, "Hirshfeld_charge_e": 0.05}, {"part": "Br", "count": 3, "distances_Å": {"Ta–Br": 2.342}, "Hirshfeld_charge_e": 0.11}], "angles_degrees": {"Br–Ta–Br": [109], "Br–Ta–Cl": [109, 110]}, "zero_point_energy_eV": 0.119, "harmonic_wavenumbers_cm⁻¹": "81 82 88 107 108 302 341 341 473", "atoms_Å": "Ta 0.000 0.000 0.000; Cl 0.390 -2.170 -0.007; Br -0.069 0.790 -2.204; Br 1.709 1.099 1.166; Br -2.055 0.422 1.043"}}, {"species": "TaClBr3⁻", "spin": "triplet", "⟨S²⟩_in_ωB97M-V": 2.01, "spins_relaxed": ["singlet", "triplet"], "electronic_energies_of_other_low_spins_over_this_one_eV": {"singlet": {"ωB97M-V": 0.27, "PBE0-D3(BJ)": 0.28, "r²SCAN-D4": 0.31, "B2GP-PLYP-D3(BJ)": 0.28, "note": "This is a mixture of spins (⟨S²⟩ is 1.00 in ωB97M-V), so the pure singlet's gap may differ much. It's probably about twice as large."}}, "starts_relaxed": {"by the learned potential": 44, "by DFT": 18}, "in_ωB97X-D3(BJ)": {"parts": [{"part": "Ta", "count": 1, "Hirshfeld_charge_e": 0.26, "Hirshfeld_spin": 1.57}, {"part": "Cl", "count": 1, "distances_Å": {"Ta–Cl": 2.362}, "Hirshfeld_charge_e": -0.31, "Hirshfeld_spin": 0.1}, {"part": "Br", "count": 3, "distances_Å": {"Ta–Br": 2.511}, "Hirshfeld_charge_e": -0.32, "Hirshfeld_spin": 0.11}], "angles_degrees": {"Br–Ta–Br": [109], "Br–Ta–Cl": [110]}, "zero_point_energy_eV": 0.081, "harmonic_wavenumbers_cm⁻¹": "27 28 59 67 67 221 246 246 344", "atoms_Å": "Ta 0.000 0.000 0.000; Cl 0.742 -2.241 -0.074; Br 0.079 1.004 -2.300; Br 1.469 1.357 1.518; Br -2.358 0.086 0.858"}}], "notes_on_the_results": {"doubts": ["The singlet of TaBr3 lies too close to its triplet to be sure of its spin.", "The methods disagree on the spin of TaClBr2: the singlet is lower in ωB97M-V, by up to 0.02 eV. The relaxed TaClBr2 is taken as the triplet in every method."]}, "run_times": ["search over shapes, conformers and spins, with the learned potential OrbMol-v2, 2 runs (4 to 5 atoms): 12 to 13 s each on 4 vCPUs (Intel Xeon).", "ωB97X-D3(BJ) relaxations of a neutral species, with its vibrations, and its single points in four functionals and with spin–orbit coupling, and its ions at that structure, its Hartree–Fock orbitals and its dipole in small fields, in PySCF, 2 runs (4 to 5 atoms): 966 to 1,538 s each on 8 vCPUs (AMD EPYC, Intel Xeon).", "CCSD(T) in a quadruple-zeta basis, in PySCF, 13 runs (4 to 5 atoms): 380 to 3,537 s each on 16 vCPUs (AMD EPYC, Intel Xeon).", "search over the ions' shapes, conformers and spins, with the learned potential OrbMol-v2, 2 runs (4 to 5 atoms): 16 to 25 s each on 4 vCPUs (AMD EPYC, Intel Xeon).", "ωB97X-D3(BJ) relaxations of a cation, with its vibrations, and its single points in four functionals and with spin–orbit coupling, in PySCF, 2 runs (4 to 5 atoms): 654 to 1,182 s each on 8 vCPUs (AMD EPYC).", "ωB97X-D3(BJ) relaxations of an anion, with its vibrations, and its single points in four functionals and with spin–orbit coupling, in PySCF, 2 runs (4 to 5 atoms): 1,275 to 3,077 s each on 8 vCPUs (AMD EPYC).", "ωB97X-D3(BJ) relaxations of a neutral species, with its vibrations, and its single points in four functionals and with spin–orbit coupling, in PySCF (4 atoms): 926 s on 8 vCPUs (AMD EPYC).", "ωB97X-D3(BJ) relaxations of a neutral species, with its vibrations, and its single points in four functionals and with spin–orbit coupling, and its ions at that structure, its Hartree–Fock orbitals and its dipole in small fields, in PySCF, 2 runs (1 atoms): 18 to 20 s each on 4 vCPUs (AMD EPYC).", "CCSD(T) in a quadruple-zeta basis, in PySCF, 6 runs (1 atoms): 6 to 16 s each on 4 vCPUs (AMD EPYC).", "ωB97X-D3(BJ) relaxations of a cation, with its vibrations, and its single points in four functionals and with spin–orbit coupling, in PySCF, 2 runs (1 atoms): 14 to 17 s each on 4 vCPUs (AMD EPYC).", "ωB97X-D3(BJ) relaxations of an anion, with its vibrations, and its single points in four functionals and with spin–orbit coupling, in PySCF, 2 runs (1 atoms): 13 to 22 s each on 4 vCPUs (AMD EPYC)."]}